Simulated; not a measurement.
{"formula": "Li4GeRuO6", "space_group": "C2", "property": "Bader charges", "method": {"name": "r²SCAN, with Bader's analysis of the density", "program": "our DFT code", "known_error": "In our tests on over 100 crystals, our DFT code's and VASP's mean charges of an element differed by 0.01 e in the median, and by about 0.3 e at most, in perchlorates, where our DFT code's match a calculation with all the electrons."}, "notes": ["A Bader charge is not an oxidation state: in a salt it's usually smaller, and in an alloy it also counts how the atoms share the space.", "Our own script averages the atoms' charges, and gives any maximum of the density on a bond between two like atoms of a non-metal or metalloid to those atoms.", "The remaining notes are on the crystal's structure and ground state.", "r²SCAN can choose the wrong magnetic order, or give one to a crystal that really has none."], "caution": "The crystal's structure or ground state is in some doubt; see the notes after the results.", "structure": {"cell": {"a": 5.071, "b": 8.764, "c": 5.059, "beta": 109.91}, "sites": [["Li", "2a", 0, 0, 0], ["Li", "2a", 0, 0.3255, 0], ["Li", "2a", 0, 0.6625, 0], ["Li", "2b", 0, 0.1628, 0.5], ["Ge", "2b", 0, 0.4955, 0.5], ["Ru", "2b", 0, 0.8297, 0.5], ["O", "4c", 0.2191, 0.6553, 0.7291], ["O", "4c", 0.2344, 0.4876, 0.276], ["O", "4c", 0.2447, 0.3447, 0.727]], "relaxed_in": "r²SCAN", "starting_structure": "a calculated one from the Open Quantum Materials Database"}, "values": {"mean_charges_e": {"Li": 0.9, "Ge": 2.47, "Ru": 1.8, "O": -1.31}, "mean_basin_volumes_Å3": {"Li": 2.9, "Ge": 6.1, "Ru": 10.6, "O": 12.9}}, "ground_state": {"method": "r²SCAN", "program": "our DFT code", "energy_above_hull_meV_per_atom": 12, "magnetic_order": "ferromagnetic", "kind_of_order_is_decided_in_this_method": false}, "notes_on_the_results": {"notes": ["The remaining notes are on the crystal's structure and ground state.", "The magnetic order is undecided, since the lowest states are too close to rank with confidence.", "The gap depends on the order: in r²SCAN and on the same k-points, another state, with opposed spins and no net moment, has a gap that is 0.10 eV wider.", "Without a U, the gap in r²SCAN of a compound with moments on an open d shell can be several times too narrow.", "The ground state leaves out spin–orbit coupling, which is strong on Ru, and can change or remove the moments, and with them the order and any gap."]}, "run_times": {"this_property": ["Our DFT code, r²SCAN single point with Bader charges (12 atoms, 450 k-points, spin-polarised): 28 s on 16 vCPUs (AMD EPYC)."]}}